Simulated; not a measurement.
{"formula": "MgRhF6", "space_group": "C2/m", "property": "one free layer's structure and bands, and the energy to peel it off the crystal", "method": {"name": "r²SCAN+rVV10, with HSE06 for the gap that is marked so", "program": "dft", "known_error": "Layers with moments or a Hubbard U are all but untested against measurement, and in our tests of r²SCAN+rVV10 on others its exfoliation energies lay within the wide scatter of measurements for three crystals and 35% under the one measurement for a fourth, the gaps of 11 monolayers were on average a fifth narrower than tunnelling spectra give on a substrate (which itself narrows them), and the ionisation energies of three dichalcogenides were within 0.15 eV of the usual values on a substrate, so that with the narrow gaps their affinities came out 0.4 to 0.6 eV too large, while wide-gap BN's ionisation energy was 1.5 eV too small. Those tests were all without HSE06."}, "notes": ["Here k is in the reciprocal vectors of the layer's cell.", "The layer's values leave out spin–orbit coupling.", "The free layer keeps the order of spins that it has within the crystal, and no other was tried.", "The crystal's spins or orbitals distort it. The bulk structure given here averages that out, but the layer keeps it, and its strain and contacts are counted from the distorted crystal.", "The shortest contact between the crystal's layers is F–F.", "The layer was relaxed with about 14 Å of vacuum between its images, keeping its symmetry, and wasn't tested for distortions or unstable vibrations. Its cell is converged to about 0.3% by its stress, with any steps made between relaxations in fixed cells.", "The space group and the ground state are the bulk crystal's, as are the sizes of the errors in the later notes, though their warnings about the method hold for the layer too.", "The remaining notes are on the crystal's structure and ground state.", "Without a U, the gap in r²SCAN+rVV10 of a compound with moments on an open d shell can be several times too narrow.", "r²SCAN+rVV10 can choose the wrong magnetic order, or give one to a crystal that really has none."], "caution": "Some of these results are doubtful; see the notes after them.", "structure": {"free_layer": {"layer_group_in_its_standard_setting": "c2/m11", "cell": {"a": 4.911, "b": 4.911, "gamma": 104.02}, "columns": ["element", "x", "y", "height_Å", "moment_within_its_sphere_μB"], "atoms": [["Mg", 0.0, 0.0, 0.0, 0.0], ["Rh", 0.5, 0.5, 0.0, 0.57], ["F", 0.263, 0.263, -1.253, 0.07], ["F", 0.7483, 0.7483, -1.249, -0.01], ["F", 0.2554, 0.7446, 0.0, 0.07], ["F", 0.7446, 0.2554, 0.0, 0.07], ["F", 0.2517, 0.2517, 1.249, -0.01], ["F", 0.737, 0.737, 1.253, 0.07]], "relaxed_in": "r²SCAN+rVV10"}, "bulk_crystal": {"cell": {"a": 4.914, "b": 8.176, "c": 4.915, "beta": 103.54}, "sites": [["Mg", "2a", 0, 0, 0], ["Rh", "2d", 0, 0.5, 0.5], ["F", "4i", 0.2491, 0, 0.7386], ["F", "8j", 0.2378, 0.3476, 0.7469]], "relaxed_in": "r²SCAN+rVV10", "starting_structure": "a calculated one from the Alexandria database"}}, "values": {"exfoliation_energy_meV_per_Å2": 18.5, "exfoliation_energy_meV_per_atom": 54, "layer_band_gap_eV": 0.56, "layer_gap_is_direct": null, "layer_least_direct_gap_within_one_spin_eV": 0.57, "layer_least_direct_gap_at": "a point near k = (0.3, −0.3)", "layer_band_gap_hse06_eV": 2.31, "layer_ionisation_energy_eV": 8.51, "layer_electron_affinity_eV": 7.95, "layer_magnetic_order": "ferromagnetic", "layer_net_moment_μB_per_formula_unit": 1.0, "layer_thickness_between_outermost_nuclei_Å": 2.51, "layer_strain_when_freed_percent": {"least": -0.6, "greatest": 0.3}, "layer_spacing_in_the_crystal_Å": 4.09, "shortest_contact_between_layers_Å": 2.83}, "ground_state": {"method": "r²SCAN+rVV10", "program": "dft", "energy_above_hull_meV_per_atom": 47, "magnetic_order": "ferromagnetic", "kind_of_order_is_decided_in_this_method": false}, "notes_on_the_results": {"notes": ["The layer's gap comes out indirect, with its valence top at a point near k = (0.29, −0.29) and its conduction bottom at k = (0.5, 0), but by under 0.1 eV, too little for the method to settle.", "In HSE06, by the DFT code, at the same positions and without spin–orbit coupling, the layer's gap is 2.31 eV. The crystal's gap in HSE06 is 2.22 eV.", "The remaining notes are on the crystal's structure and ground state.", "The crystal lies 47 meV per atom above another structure of this formula, one from the Materials Project in space group R-3.", "The magnetic order is undecided, since an order that lay near or below parallel spins in rougher runs has no final run on this structure.", "A distortion to a lower symmetry strains the crystal by up to 0.8% and shifts atoms by up to 0.01 Å, which is averaged out in the structure that is given.", "The ground state leaves out spin–orbit coupling, which is strong on Rh, and can change or remove the moments, and with them the order and any gap."]}, "run_times": {"this_property": ["r²SCAN+rVV10 single point, 12 runs (16 atoms, spin-polarised): from 9 s to 21 s (both of those: 180 k-points) on 16 vCPUs (AMD EPYC), summing to 3.1 min.", "r²SCAN+rVV10 single point (8 atoms, 49 k-points, spin-polarised, cell with vacuum): 15 s on 4 vCPUs (AMD EPYC).", "r²SCAN+rVV10 relaxation in a fixed cell, 5 runs (16 atoms, 20 k-points, spin-polarised, cell with vacuum): from 19 s to 23 s (both of those: 6 steps) on 16 vCPUs (AMD EPYC), summing to 1.7 min.", "r²SCAN+rVV10 single point with band energies, 2 runs (8 atoms, 49 k-points, spin-polarised, cell with vacuum): 15 s (bands at 96 k-points) and 16 s (bands at 119 k-points) on 16 vCPUs (AMD EPYC).", "HSE06 single point with band energies, 2 runs (8 atoms, spin-polarised): 38 s (100 k-points, bands at 5 k-points) and 39 s (30 k-points, bands at 9 k-points) on 16 vCPUs (AMD EPYC).", "Together these used 1.8 vCPU-hours."]}}